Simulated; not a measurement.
{"formula": "RhPS", "space_group": "P2_13", "property": "lattice thermal conductivity", "of": {"temperature_K": 300}, "method": {"name": "the phonons' Boltzmann equation with three-phonon, four-phonon and isotope scattering, and wave-like tunnelling between branches, on forces from r²SCAN", "program": "The DFT code, phono3py 4.13 and FourPhonon 1.3, with our own scripts for the force constants", "known_error": "In our test of r²SCAN near 300 K on 44 crystals that are bonded in three dimensions, it lay typically 13% above single crystals' measured values and 50% above polycrystals', and one in ten was off by a factor of 2."}, "notes": ["The conductivity is a mean over directions, for the perfect lattice as it is at 0 K, whether or not that survives to this temperature.", "The force constants were fitted to the forces in 90 randomly displaced supercells, with Born charges found by perturbation theory with r²SCAN.", "The strongest bonds set the cubic forces' share, which says little of a loosely held atom.", "The carriers' medians are weighted by the heat that each mode carries, and that of the free path needn't be the product of the other two. These medians follow whichever modes still carry the heat, so more scattering can raise them.", "Branches are counted from the lowest at each wavevector.", "The phonons' mesh has 729 wavevectors, and a listed mode's share of the heat is that of all its equivalent wavevectors together. The modes nearest Γ also stand for the longer waves that the mesh misses, so their shares, and those of the lowest frequencies, depend on the mesh.", "The grains' walls are taken to scatter every phonon.", "The crystal is taken as perfectly ordered, and any mixing of its elements on one kind of site, as in a solid solution, would usually lower the conductivity, and greatly if their masses differ widely.", "Wavevectors q are in the reciprocal axes of the conventional cell.", "The remaining notes are on the crystal's structure and ground state.", "The gap in r²SCAN is typically 20 to 30% too narrow, by our tests."], "structure": {"cell": {"a": 5.664}, "sites": [["Rh", "4a", 0.0065, 0.0065, 0.0065], ["P", "4a", 0.6097, 0.6097, 0.6097], ["S", "4a", 0.39, 0.39, 0.39]], "relaxed_in": "r²SCAN", "starting_structure": "a calculated one from the Materials Project"}, "values": {"conductivity_W_per_m_K": 43, "isotopically_pure_conductivity_W_per_m_K": 43, "conductivity_in_100_nm_grains_W_per_m_K": 17, "frequency_below_which_heat_is_carried_in_100_nm_grains_cm-1": {"50%": 127, "90%": 275}, "percent_of_heat_by_the_lowest_three_branches_in_100_nm_grains": 68, "lattice_thermal_diffusivity_mm2_per_s": 19, "isochoric_heat_capacity_MJ_per_m3_K": 2.27, "heat_carriers": {"median_free_path_nm": 200, "median_speed_km_per_s": 3.9, "median_lifetime_ps": 39, "percent_of_heat_capacity_that_carries_half_the_heat": 1.7}, "frequency_below_which_heat_is_carried_cm-1": {"50%": 99, "90%": 186}, "percent_of_heat_by_frequency_cm-1": {"0 to 50": 10, "50 to 100": 41, "100 to 150": 33, "150 to 200": 7, "200 to 250": 2, "250 to 300": 5, "over 300": 2}, "percent_of_heat_by_branch": {"1": 36, "2": 25, "3": 23, "4": 4, "5": 2, "6": 0, "7 to 36": 11}, "modes_that_carry_the_most_heat": [{"branch": 3, "at": "q = (1/9, 1/9, 0)", "equivalent_wavevectors": 12, "frequency_cm-1": 66, "speed_km_per_s": 6.9, "lifetime_ps": 86, "percent_of_heat": 5.5}, {"branch": 1, "at": "q = (1/9, 1/9, 0)", "equivalent_wavevectors": 12, "frequency_cm-1": 36, "speed_km_per_s": 3.9, "lifetime_ps": 160, "percent_of_heat": 3.4}, {"branch": 3, "at": "q = (1/9, 0, 0)", "equivalent_wavevectors": 6, "frequency_cm-1": 52, "speed_km_per_s": 7.7, "lifetime_ps": 55, "percent_of_heat": 2.6}, {"branch": 1, "at": "q = (1/9, 0, 0)", "equivalent_wavevectors": 6, "frequency_cm-1": 25, "speed_km_per_s": 3.9, "lifetime_ps": 210, "percent_of_heat": 2.6}, {"branch": 3, "at": "q = (2/9, 1/9, 1/9)", "equivalent_wavevectors": 24, "frequency_cm-1": 111, "speed_km_per_s": 6.1, "lifetime_ps": 34, "percent_of_heat": 2.6}, {"branch": 2, "at": "q = (1/9, 0, 0)", "equivalent_wavevectors": 6, "frequency_cm-1": 25, "speed_km_per_s": 3.9, "lifetime_ps": 200, "percent_of_heat": 2.6}, {"branch": 3, "at": "q = (1/9, 1/9, 1/9)", "equivalent_wavevectors": 8, "frequency_cm-1": 78, "speed_km_per_s": 6.5, "lifetime_ps": 70, "percent_of_heat": 2.4}, {"branch": 1, "at": "q = (2/9, 1/9, 1/9)", "equivalent_wavevectors": 24, "frequency_cm-1": 69, "speed_km_per_s": 4.3, "lifetime_ps": 59, "percent_of_heat": 2.2}], "heat_capacity_weighted_anharmonic_linewidth_percent_of_frequency": 0.24, "cubic_forces_at_classical_thermal_displacements_percent_of_harmonic": 10, "four_phonon_percent_of_heat_carrying_phonons_scattering": 2, "tunnelling_percent_of_conductivity": 0}, "ground_state": {"method": "r²SCAN", "program": "dft", "energy_above_hull_meV_per_atom": 17, "magnetic_order": "none"}, "notes_on_the_results": {"notes": ["The conductivity would be 2% higher without four-phonon scattering, and unchanged in the relaxation-time approximation.", "Our own correction for the longest sound waves, which phono3py's mesh samples poorly, gives 9% of the conductivity.", "By the fitted force constants, the lowest optical mode at Γ is 168 cm⁻¹, with 80% of its kinetic energy on Rh and 10% on P; and the lowest mode of the waves that double the cell, at X, is 111 cm⁻¹, moving the atoms mostly across the wavevector, with 66% of its kinetic energy on Rh, 17% on P and 17% on S. A mode can be low because its atoms are heavy, so these shares needn't show which atom is held most loosely.", "A separate calculation of its harmonic spectrum, by frozen waves, found no imaginary mode at its own wavevectors.", "The remaining notes are on the crystal's structure and ground state.", "The crystal lies 17 meV per atom above another structure of this formula, one from Alexandria in space group Pca2_1."]}, "run_times": {"this_property": ["Drawing of randomly displaced supercells: 1 s on 4 vCPUs (AMD EPYC).", "r²SCAN single point, 68 runs: from 7 s (48 atoms, 2×2×2 k-mesh) to 24 s (60 atoms, 16 k-points) on 16 vCPUs (AMD EPYC), summing to 13 min.", "r²SCAN single point, 26 runs: from 14 s (36 atoms, 2×2×2 k-mesh) to 21 s (60 atoms, 4 k-points) on 4 vCPUs (AMD EPYC), summing to 7.7 min.", "r²SCAN DFPT permittivity and Born charges with their ground state (12 atoms, 5×5×5 k-mesh, further k-points of its own for the field's response): 13 s on 16 vCPUs (AMD EPYC).", "phono3py and FourPhonon, phonon Boltzmann transport with three-phonon scattering and randomly sampled four-phonon processes, after a fit of force constants to given forces (12 atoms, 729 three-phonon q-points): 1.8 min on 16 vCPUs (AMD EPYC).", "Together these used 4.5 vCPU-hours."]}}